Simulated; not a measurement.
{"formula": "Ir2Cd3H12", "space_group": "P1", "property": "electric field gradients and quadrupole couplings", "method": {"name": "r²SCAN", "program": "dft", "known_error": "These runs use's own PAW data, which differ from the ground state's."}, "notes": ["The gradients are for atoms at rest. Vzz is the tensor's principal value of largest size. A coupling is the size of eQVzz/h, for the isotope's tabulated quadrupole moment Q (Stone, IAEA, INDC(NDS)-0833, 2021). A site's number counts its element's sites in the structure's order.", "Spin–orbit coupling is left out, which can move the gradients at and beside Ir. In our tests it moved some heavy elements' by next to nothing, and Bi's in Bi₂Se₃ by over half.", "Our tests had no ²H.", "The remaining notes are on the crystal's structure and ground state.", "The gap in r²SCAN is typically 20 to 30% too narrow, by our tests."], "structure": {"cell": {"a": 4.71, "b": 4.955, "c": 8.784, "alpha": 75.89, "beta": 88.63, "gamma": 60.55}, "sites": [["Ir", "1a", 0, 0, 0], ["Ir", "1a", 0.4747, 0.1172, 0.4865], ["Cd", "1a", 0.1528, 0.7753, 0.473], ["Cd", "1a", 0.3509, 0.3168, 0.1384], ["Cd", "1a", 0.5223, -0.0289, 0.8229], ["H", "1a", 0.0359, 0.2727, 0.8598], ["H", "1a", -0.013, 0.1935, 0.1326], ["H", "1a", 0.1352, 0.227, 0.3766], ["H", "1a", 0.1967, 0.3259, 0.594], ["H", "1a", 0.3937, 0.7603, 0.0652], ["H", "1a", 0.5137, 0.4083, 0.3671], ["H", "1a", 0.5273, 0.7763, 0.6124], ["H", "1a", 0.6145, 0.2887, 0.9332], ["H", "1a", 0.693, 0.8774, 0.3754], ["H", "1a", 0.7706, 0.0929, 0.5956], ["H", "1a", 0.8911, 0.787, 0.1381], ["H", "1a", 1.0322, 0.7889, 0.8725]], "relaxed_in": "r²SCAN", "starting_structure": "a guess, made by putting other elements into another crystal's structure, and relaxing or resizing it with learned potentials"}, "values": {"sites": {"Ir1": {"Vzz_1e21_V_per_m2": -8.74, "asymmetry": 0.78, "Vzz_axis": "at 25° to the line to its nearest atom, an H", "isotope": "191Ir", "quadrupole_coupling_size_MHz": 173, "highest_NQR_line_MHz": 94.6}, "Ir2": {"Vzz_1e21_V_per_m2": -11.8, "asymmetry": 0.67, "Vzz_axis": "at 31° to the line to its nearest atom, an H", "isotope": "191Ir", "quadrupole_coupling_size_MHz": 234, "highest_NQR_line_MHz": 125}, "Cd1": {"Vzz_1e21_V_per_m2": 23.1, "asymmetry": 0.08}, "Cd2": {"Vzz_1e21_V_per_m2": 4.0, "asymmetry": 0.68}, "Cd3": {"Vzz_1e21_V_per_m2": 20.0, "asymmetry": 0.21}, "H1": {"Vzz_1e21_V_per_m2": 1.17, "asymmetry": 0.26, "isotope": "2H", "quadrupole_coupling_size_MHz": 0.081, "highest_NQR_line_MHz": 0.066}, "H2": {"Vzz_1e21_V_per_m2": 1.25, "asymmetry": 0.22, "isotope": "2H", "quadrupole_coupling_size_MHz": 0.086, "highest_NQR_line_MHz": 0.069}, "H3": {"Vzz_1e21_V_per_m2": 1.15, "asymmetry": 0.17, "isotope": "2H", "quadrupole_coupling_size_MHz": 0.08, "highest_NQR_line_MHz": 0.063}, "H4": {"Vzz_1e21_V_per_m2": 1.12, "asymmetry": 0.23, "isotope": "2H", "quadrupole_coupling_size_MHz": 0.077, "highest_NQR_line_MHz": 0.062}, "H5": {"Vzz_1e21_V_per_m2": 1.19, "asymmetry": 0.15, "isotope": "2H", "quadrupole_coupling_size_MHz": 0.083, "highest_NQR_line_MHz": 0.065}, "H6": {"Vzz_1e21_V_per_m2": 1.19, "asymmetry": 0.14, "isotope": "2H", "quadrupole_coupling_size_MHz": 0.082, "highest_NQR_line_MHz": 0.064}, "H7": {"Vzz_1e21_V_per_m2": 1.05, "asymmetry": 0.24, "isotope": "2H", "quadrupole_coupling_size_MHz": 0.073, "highest_NQR_line_MHz": 0.059}, "H8": {"Vzz_1e21_V_per_m2": 1.15, "asymmetry": 0.09, "isotope": "2H", "quadrupole_coupling_size_MHz": 0.079, "highest_NQR_line_MHz": 0.061}, "H9": {"Vzz_1e21_V_per_m2": 1.16, "asymmetry": 0.2, "isotope": "2H", "quadrupole_coupling_size_MHz": 0.08, "highest_NQR_line_MHz": 0.064}, "H10": {"Vzz_1e21_V_per_m2": 1.18, "asymmetry": 0.16, "isotope": "2H", "quadrupole_coupling_size_MHz": 0.082, "highest_NQR_line_MHz": 0.065}, "H11": {"Vzz_1e21_V_per_m2": 1.23, "asymmetry": 0.16, "isotope": "2H", "quadrupole_coupling_size_MHz": 0.085, "highest_NQR_line_MHz": 0.067}, "H12": {"Vzz_1e21_V_per_m2": 1.15, "asymmetry": 0.22, "isotope": "2H", "quadrupole_coupling_size_MHz": 0.08, "highest_NQR_line_MHz": 0.064}}}, "ground_state": {"method": "r²SCAN", "program": "dft", "energy_above_hull_meV_per_atom": 0, "magnetic_order": "none"}, "notes_on_the_results": {"notes": ["By Löwdin's projections in the DFT code, Ir1's d orbitals hold 8.14 electrons, and dxy + dx²−y² − (dxz + dyz)/2 − dz² is −0.01, with z along the axis of Vzz; Ir2's d orbitals hold 8.15 electrons, and dxy + dx²−y² − (dxz + dyz)/2 − dz² is −0.04, with z along the axis of Vzz. These counts move charge from anions to cations, so they compare only between sites with like neighbours, and to about 0.03 electron. A positive imbalance makes Vzz more positive, but uneven p orbitals, which aren't counted, often outweigh it.", "The gradient at Ir1 and Ir2 is less sure than the known error says."]}, "run_times": {"this_property": ["r²SCAN single point with electric field gradients (17 atoms, 256 k-points): 96 s on 4 vCPUs (Intel Xeon).", "r²SCAN single point (17 atoms, 256 k-points): 12 s on 16 vCPUs (AMD EPYC).", "Together these used 9.6 vCPU-minutes."]}}